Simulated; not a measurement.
{"formula": "Pt2ZrO6", "space_group": "P-31m", "property": "electronic permittivity and Born charges", "method": {"name": "HSE06 perturbation theory, with the ions held, on the structure from r²SCAN", "program": "dft", "known_error": "In our tests of HSE06 on 19 crystals without moments, the electronic permittivity was typically 2% from the measured one, and at worst 35% too low."}, "notes": ["The indices and the reflectance, at normal incidence, hold well below the gap and above the vibrations, and the polarisability is by Clausius and Mossotti's relation. A single permittivity is a mean over directions, and the single index and the reflectance follow from the mean electronic permittivity. The principal indices are listed lowest first, and the birefringence is their spread.", "Tensors have x along a and y in the plane of a and b, and a Born tensor is that of the atom at its site's listed position, with a row for each direction of the field.", "The structure's stability wasn't tested in HSE06.", "The values leave out spin–orbit coupling.", "The remaining notes are on the crystal's structure and ground state.", "In our tests on compounds of Rh, Ir, Pd, Pt or Au with oxygen or a halogen, the gap in r²SCAN was typically 30 to 50% narrower than HSE06's, which may itself be too wide.", "With spin–orbit coupling a gap in r²SCAN is usually too narrow, so it needn't be nearer the real one than the gap without."], "values": {"electronic_permittivity": 6.2, "refractive_index": 2.49, "principal_refractive_indices": [2.295, 2.583, 2.583], "birefringence": 0.288, "reflectance_below_the_gap": 0.182, "electronic_polarisability_Å3_per_formula_unit": 15.7, "electronic_permittivity_tensor": [[6.67, 0, 0], [0, 6.67, 0], [0, 0, 5.27]], "born_charges_e": [{"site": "Pt", "mean": 3.45, "tensor": [[4.09, 0, 0], [0, 4.09, 0], [0, 0, 2.18]]}, {"site": "Zr", "mean": 6.86, "tensor": [[6.59, 0, 0], [0, 6.59, 0], [0, 0, 7.4]]}, {"site": "O", "mean": -2.29, "tensor": [[-2.42, 0, 1.51], [0, -2.5, 0], [1.62, 0, -1.96]]}]}, "structure": {"cell": {"a": 5.198, "c": 4.426}, "sites": [["Pt", "2c", "1/3", "2/3", 0], ["Zr", "1b", 0, 0, 0.5], ["O", "6k", 0.3406, 0, 0.2365]], "relaxed_in": "r²SCAN", "starting_structure": "a calculated one from the Alexandria database"}, "ground_state": {"method": "r²SCAN", "program": "dft", "energy_above_hull_meV_per_atom": 68, "magnetic_order": "none"}, "run_times": {"this_property": ["HSE06 single point (9 atoms, 4×4×4 k-mesh): 22 s on 16 vCPUs (Intel Xeon).", "HSE06 DFPT permittivity and Born charges with their ground state (9 atoms, 4×4×4 k-mesh, further k-points of its own for the field's response): 61 s on 16 vCPUs (Intel Xeon).", "Together these used 22 vCPU-minutes."]}}